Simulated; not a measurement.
{"formula": "Li2In2SiSe6", "space_group": "Cc", "property": "formation and cohesive energy", "units": {"formation energy": "eV per atom", "cohesive energy": "eV per atom"}, "notes": ["The measured volume is a single paper's, mostly at room temperature, and other papers' can differ from it by 1 or 2%.", "These energies are for 0 K, without zero-point motion, and without spin–orbit coupling unless their method names it.", "The starting structure is a measured one from the Crystallography Open Database, with 22 atoms in the primitive cell.", "A method without structure_from relaxed the crystal itself. Its time sums all of its runs on this crystal, with any search of magnetic orders. A method with structure_from starts from that ground state, whose runs its time leaves out, and so does one with relaxed_again_from, which then relaxes the crystal by its own method. Runs on elements and free atoms, which many crystals share, are mostly left out too. Machines differ, so like runs' times can differ severalfold. K-points are counted before symmetry."], "calculated": {"the local density approximation": [{"method": "LDA", "program": "our DFT code", "notes": ["Its PAW files were made for PBE, and in tests two programs' LDA formation energies typically differed by 0.01 eV per atom, and by 0.02 in oxides."], "values": {"formation energy": -0.733}, "volume_above_measured_percent": -5.2, "vCPU_hours": 0.4, "longest_run": "Our DFT code, LDA single point (22 atoms, 75 k-points): 41 s on 4 vCPUs (AMD EPYC)"}], "GGAs": [{"method": "AM05", "program": "VASP 6.6.1", "values": {"formation energy": -0.743}, "volume_above_measured_percent": 2.5}, {"method": "BLYP", "program": "our DFT code", "values": {"formation energy": -0.794}, "volume_above_measured_percent": 14.3, "vCPU_hours": 0.42, "longest_run": "Our DFT code, BLYP single point (22 atoms, 64 k-points): 42 s on 4 vCPUs (AMD EPYC)"}, {"method": "PBE", "program": "VASP 6.6.1", "values": {"formation energy": -0.757}, "volume_above_measured_percent": 5.8}, {"method": "PBE", "program": "our DFT code", "values": {"formation energy": -0.759}, "volume_above_measured_percent": 5.9, "vCPU_hours": 0.42, "longest_run": "Our DFT code, PBE single point (22 atoms, 24 k-points, spin-polarised): 53 s on 4 vCPUs (AMD EPYC)"}, {"method": "PBEsol", "program": "our DFT code", "values": {"formation energy": -0.735}, "volume_above_measured_percent": -0.8, "vCPU_hours": 0.4, "longest_run": "Our DFT code, PBEsol single point (22 atoms, 75 k-points): 42 s on 4 vCPUs (AMD EPYC)"}, {"method": "PBEsol", "program": "VASP 6.6.1", "values": {"formation energy": -0.732}, "volume_above_measured_percent": -0.8}, {"method": "revPBE", "program": "our DFT code", "values": {"formation energy": -0.735}, "volume_above_measured_percent": 11.3, "vCPU_hours": 0.63, "longest_run": "Our DFT code, revPBE single point with band energies (22 atoms, 18 k-points, bands at 50 k-points): 64 s on 16 vCPUs (Intel Xeon)"}, {"method": "RPBE", "program": "our DFT code", "values": {"formation energy": -0.729}, "volume_above_measured_percent": 12.7, "vCPU_hours": 0.42, "longest_run": "Our DFT code, RPBE single point (22 atoms, 18 k-points, spin-polarised): 48 s on 4 vCPUs (AMD EPYC)"}], "GGAs with dispersion forces": [{"method": "BEEF-vdW", "program": "VASP 6.6.1", "values": {"formation energy": -0.763}, "volume_above_measured_percent": 6.8}, {"method": "optB86b-vdW", "program": "VASP 6.6.1", "values": {"formation energy": -0.742}, "volume_above_measured_percent": 0.9}, {"method": "optB88-vdW", "program": "VASP 6.6.1", "values": {"formation energy": -0.765}, "volume_above_measured_percent": 2.6}, {"method": "PBE+D3", "program": "our DFT code", "values": {"formation energy": -0.745}, "volume_above_measured_percent": -2.3, "vCPU_hours": 0.4, "longest_run": "Our DFT code, PBE+D3 single point (22 atoms, 75 k-points): 42 s on 4 vCPUs (AMD EPYC)"}, {"method": "rev-vdW-DF2", "program": "VASP 6.6.1", "values": {"formation energy": -0.741}, "volume_above_measured_percent": 1.2}, {"method": "revPBE+D3", "program": "our DFT code", "values": {"formation energy": -0.743}, "volume_above_measured_percent": -5.3, "vCPU_hours": 0.37, "longest_run": "Our DFT code, revPBE+D3 single point (22 atoms, 81 k-points): 43 s on 4 vCPUs (AMD EPYC)"}, {"method": "rVV10", "program": "VASP 6.6.1", "values": {"formation energy": -0.722}, "volume_above_measured_percent": 3.9}, {"method": "vdW-DF-cx", "program": "VASP 6.6.1", "values": {"formation energy": -0.728}, "volume_above_measured_percent": -0.4}, {"method": "vdW-DF2", "program": "VASP 6.6.1", "values": {"formation energy": -0.766}, "volume_above_measured_percent": 12.2}, {"method": "vdW-DF3-opt2", "program": "VASP 6.6.1", "values": {"formation energy": -0.735}, "volume_above_measured_percent": 0.2}], "meta-GGAs": [{"method": "LAK", "program": "VASP 6.6.1", "values": {"formation energy": -0.909}, "volume_above_measured_percent": 7.1}, {"method": "MS2", "program": "VASP 6.6.1", "values": {"formation energy": -0.801}, "volume_above_measured_percent": 1.8}, {"method": "r²SCAN", "program": "our DFT code", "values": {"formation energy": -0.91, "cohesive energy": 3.44}, "volume_above_measured_percent": 3.2, "vCPU_hours": 0.78, "longest_run": "Our DFT code, r²SCAN single point (22 atoms, 18 k-points, spin-polarised): 38 s on 4 vCPUs (AMD EPYC)"}, {"method": "r²SCAN", "program": "VASP 6.6.1", "values": {"formation energy": -0.91, "cohesive energy": 3.44}, "volume_above_measured_percent": 3.1}, {"method": "r²SCAN", "program": "ABINIT 10.8.3", "values": {"formation energy": -0.91}, "volume_above_measured_percent": 3.0}, {"method": "r²SCAN+D3", "program": "our DFT code", "values": {"formation energy": -0.908}, "volume_above_measured_percent": -0.1, "vCPU_hours": 1.0, "longest_run": "Our DFT code, r²SCAN+D3 single point with band energies (22 atoms, 24 k-points, bands at 54 k-points): 89 s on 16 vCPUs (Intel Xeon)"}, {"method": "r²SCAN+D4", "program": "our DFT code", "values": {"formation energy": -0.904}, "volume_above_measured_percent": 1.1, "vCPU_hours": 1.0, "longest_run": "Our DFT code, r²SCAN+D4 single point with band energies (22 atoms, 18 k-points, bands at 54 k-points): 66 s on 16 vCPUs (Intel Xeon)"}, {"method": "r²SCAN+rVV10", "program": "our DFT code", "values": {"formation energy": -0.894, "cohesive energy": 3.58}, "volume_above_measured_percent": 0.4, "vCPU_hours": 0.83, "longest_run": "Our DFT code, r²SCAN+rVV10 single point (22 atoms, 75 k-points): 44 s on 16 vCPUs (Intel Xeon)"}, {"method": "SCAN", "program": "VASP 6.6.1", "values": {"formation energy": -0.871}, "volume_above_measured_percent": 2.4}], "hybrid functionals": [{"method": "B3LYP", "program": "our DFT code", "values": {"formation energy": -0.908}, "volume_above_measured_percent": 10.1, "vCPU_hours": 1.9, "longest_run": "Our DFT code, B3LYP relaxation (22 atoms, 15 k-points, 8 steps): 2.0 min on 16 vCPUs (AMD EPYC)"}, {"method": "HSE06", "program": "our DFT code", "values": {"formation energy": -0.877}, "volume_above_measured_percent": 3.5, "vCPU_hours": 2.2, "longest_run": "Our DFT code, HSE06 relaxation (22 atoms, 15 k-points, 6 steps): 4.2 min on 16 vCPUs (Intel Xeon)"}, {"method": "HSE06", "program": "VASP 6.6.1", "values": {"formation energy": -0.881}, "volume_above_measured_percent": 3.7}, {"method": "HSE06+D3", "program": "our DFT code", "values": {"formation energy": -0.879}, "volume_above_measured_percent": -5.3, "vCPU_hours": 1.7, "longest_run": "Our DFT code, HSE06+D3 relaxation (22 atoms, 15 k-points, 7 steps): 99 s on 16 vCPUs (AMD EPYC)"}, {"method": "HSEsol", "program": "our DFT code", "values": {"formation energy": -0.877}, "volume_above_measured_percent": -0.7, "vCPU_hours": 11, "longest_run": "Our DFT code, HSEsol relaxation (22 atoms, 15 k-points, 5 steps): 29 min on 16 vCPUs (Intel Xeon)"}, {"method": "PBE0", "program": "our DFT code", "values": {"formation energy": -0.89}, "volume_above_measured_percent": 3.2, "vCPU_hours": 2.6, "longest_run": "Our DFT code, PBE0 relaxation (22 atoms, 15 k-points, 6 steps): 4.9 min on 16 vCPUs (Intel Xeon)"}, {"method": "r²SCAN0", "program": "our DFT code", "values": {"formation energy": -0.989}, "volume_above_measured_percent": 2.0, "vCPU_hours": 2.2, "longest_run": "Our DFT code, r²SCAN0 relaxation (22 atoms, 15 k-points, 7 steps): 3.0 min on 16 vCPUs (Intel Xeon)"}, {"method": "r²SCANh", "program": "our DFT code", "values": {"formation energy": -0.944}, "volume_above_measured_percent": 2.7, "vCPU_hours": 2.1, "longest_run": "Our DFT code, r²SCANh relaxation (22 atoms, 15 k-points, 5 steps): 3.5 min on 16 vCPUs (Intel Xeon)"}]}, "without_a_value": [{"methods": ["revTPSS in VASP"], "why": "Our set-up doesn't run it."}, {"methods": ["r²SCAN-L in VASP"], "why": "Our set-up doesn't run it."}, {"methods": ["OFR2 in VASP"], "why": "Our set-up doesn't run it."}], "notes_on_the_results": {"notes_on_several_methods": [{"methods": ["PBE+D3", "revPBE+D3", "rVV10", "r²SCAN+D3", "r²SCAN+D4", "HSE06+D3"], "note": "Its formation energy is from bcc Li (space group Im-3m), fcc In (space group Fm-3m, not its usual form), Si (space group Fd-3m) and trigonal Se (space group P3_121)."}]}}